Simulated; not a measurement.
{"material": "amorphous SiO₂/largely crystalline HfO₂ with an oxide layer of 50% Ba and 50% Pa", "family": "dipole layers between amorphous silica and largely crystalline hafnia", "design": {"dopant": "Ba", "codopant": "Pa", "share": 50}, "added_cations_1e14_per_cm2": {"Ba": 3.63, "Pa": 3.63}, "method": "Learned potentials made this structure. NEP89 quenched the two films, and PET-MAD relaxed them, and then, with every mass set to 25 u, melted the middle of the stack at 5000 K, held it at 3200 K for 4.5 ps, cooled it to 1400 K in 9 ps and then to 100 K, and relaxed it. r²SCAN at 500 eV (PAW, Γ point, dipole correction) then relaxed it for up to 12 steps, towards 0.12 eV/Å. Atoms tagged 0 stayed where the potentials put them, and those tagged 2 moved as one body. The undoped stacks' and crystalline oxides' values were calculated beforehand in the DFT code, with the same PAW files. A threshold shift is the vacuum step of a blank, which is the same stack with a layer of HfO₂, less this stack's.", "check_against_measurements": "This method missed its check: for six elements, differences between mean shifts were 0.32 V off, where 0.25 was allowed and predicting no change gives 0.44. That supports a large change's direction, and not its size. The other quantities are unchecked. No measured shift was compared for Ba. No measured shift was compared for Pa.", "limits": "There is no silicon channel, gate metal or fixed charge, and the layer was put at the interface by hand. The potentials have no explicit long-range electrostatics. PET-MAD's energies favour large dipoles more than r²SCAN's do, so it probably exaggerates differences between layers. The slab's free faces can set its gap. The melt's height is fixed by an assumed volume for each oxide, which the added thickness mostly repeats.", "note": "This is one small glass. Its step scatters from glass to glass by 0.6 to 1.2 V, depending on the layer, so only the mean of many is a prediction. A state's shares are as the DFT code divides it among the atoms, and another division would give other shares.", "zero_of_the_shifts": "The blank only adds HfO₂ to HfO₂, which should shift nothing, yet its vacuum step lies 0.26 ± 0.05 V from that of the stack with no layer, for an unknown cause. So the zero of these shifts is unsure by about that much, and those from the blank were mostly more negative than the measured ones.", "threshold_shift_of_all_cells_V": {"mean": -0.665, "standard_error": 0.073, "cells": 128, "mean_from_the_stack_with_no_layer": -0.401}, "r2SCAN": {"vacuum_step_hafnia_less_silica_eV": -2.198, "slab_gap_eV": 1.677, "highest_filled_state_shares": {"Si": 0.05, "O": 0.94, "Hf": 0.0, "Pa": 0.0, "Ba": 0.02}, "lowest_empty_state_shares": {"Si": 0.0, "O": 0.1, "Hf": 0.01, "Pa": 0.89, "Ba": 0.0}, "threshold_shift_V": 0.357, "largest_force_left_eV_per_angstrom": 0.08, "dopants": {"Ba": {"effective_coordination_number": 4.99, "oxygen_bond_angstrom": 2.674, "share_of_its_oxygens_on_Si": 0.56, "share_of_its_oxygens_on_Hf": 0.44}, "Pa": {"effective_coordination_number": 5.54, "oxygen_bond_angstrom": 2.179, "share_of_its_oxygens_on_Si": 0.19, "share_of_its_oxygens_on_Hf": 0.76}}, "Si_O_Si_bridges": 42, "oxygens_on_one_Si": 12, "O_O_bonds": 0}, "structure_from_the_learned_potentials": {"cell_angstrom": [10.5, 10.5, 30.0], "elements": "Si O O O O Si Si O O O Si O Si O O Si Si O Si Si O O O O O O O Si O O Si O O O O O O O Si O Si Si O O Si O Si O O O O Si O O O O Si O O O Si O O Si O O Si O O Si Si Si O O O O Hf O O Hf Hf O O O O O Hf O O O O O Hf O O O Hf O O O O O O Hf O O Hf Hf Hf O O O O O Hf O O Hf Hf Hf O O Hf O O Hf O O O O Hf Hf O O Hf O Hf O Hf Hf O Hf Hf O O O O O Pa O O Pa Ba O O O O Ba O Pa O Pa Ba O O Ba", "tags": "1111101001001000110101010100110100111100100110101001001000011110010110111121112112111211121211222122111121221212211111122222212121221122221222221111111111111111111111", "positions_angstrom": [[8.989, 3.502, 12.155], [6.892, 3.959, 17.098], [9.192, 0.346, 14.846], [1.083, 2.626, 14.761], [7.595, 4.183, 12.313], [1.683, 9.349, 6.017], [9.191, 6.907, 9.708], [3.358, 4.165, 8.613], [4.925, 0.256, 5.775], [8.702, 8.31, 10.405], [9.61, 0.079, 6.202], [5.833, 0.377, 8.242], [3.224, 2.193, 11.685], [0.012, 7.313, 8.894], [5.95, 8.423, 5.446], [5.747, 9.278, 8.512], [8.376, 1.746, 10.05], [2.872, 3.561, 12.38], [7.364, 8.308, 6.29], [6.037, 1.017, 12.17], [2.105, 6.207, 7.861], [10.386, 4.322, 12.617], [8.967, 1.576, 6.024], [9.263, 2.067, 12.979], [4.511, 8.769, 7.566], [3.115, 9.043, 11.363], [7.072, 8.589, 7.873], [4.584, 9.181, 5.972], [9.227, 0.376, 10.192], [2.222, 0.899, 12.106], [1.116, 0.447, 8.322], [6.888, 1.138, 13.586], [8.209, 4.13, 6.714], [3.106, 8.949, 5.294], [5.675, 4.745, 14.736], [1.183, 6.578, 12.659], [6.975, 1.469, 10.897], [8.956, 8.076, 19.11], [8.014, 2.541, 6.946], [8.266, 6.064, 8.614], [8.475, 0.75, 13.468], [0.682, 6.831, 7.489], [0.907, 7.991, 6.411], [0.402, 9.428, 11.723], [0.985, 7.148, 14.195], [1.533, 2.036, 8.307], [9.363, 9.588, 11.16], [8.243, 2.182, 8.518], [1.448, 5.138, 10.314], [2.145, 10.183, 7.329], [6.48, 2.259, 6.538], [1.854, 10.028, 11.25], [10.131, 0.107, 7.759], [10.202, 5.732, 6.833], [4.764, 1.997, 12.316], [7.892, 6.78, 6.12], [8.597, 5.654, 7.064], [3.987, 2.076, 7.347], [8.492, 9.428, 5.882], [9.614, 6.012, 10.969], [0.534, 5.5, 11.608], [3.807, 6.275, 9.959], [9.227, 2.983, 10.625], [5.31, 1.259, 6.979], [0.48, 10.253, 5.323], [3.461, 2.056, 10.064], [3.064, 2.584, 8.546], [1.506, 10.374, 9.741], [5.041, 7.503, 12.41], [2.675, 5.5, 9.18], [4.732, 8.739, 11.452], [6.99, 4.703, 15.655], [0.485, 5.246, 16.851], [2.907, 8.123, 18.025], [1.958, 9.272, 22.892], [8.376, 4.055, 15.052], [5.394, 1.549, 20.549], [5.58, 8.155, 19.003], [8.956, 9.272, 22.89], [1.967, 1.574, 20.534], [1.992, 6.706, 20.685], [3.708, 8.946, 24.705], [1.903, 5.568, 19.054], [10.11, 2.951, 16.862], [8.692, 2.856, 18.977], [1.953, 1.299, 22.69], [8.888, 6.626, 20.561], [0.714, 8.161, 20.311], [3.782, 0.122, 21.037], [5.457, 4.02, 22.89], [5.44, 5.446, 19.121], [8.958, 4.024, 22.894], [5.466, 6.8, 20.573], [5.328, 2.894, 18.929], [3.706, 1.253, 24.645], [0.206, 6.505, 24.655], [3.708, 10.385, 23.174], [8.804, 0.215, 19.023], [7.207, 6.504, 24.65], [1.958, 4.024, 22.889], [7.208, 0.114, 21.033], [8.769, 5.518, 18.759], [3.653, 2.689, 20.766], [3.731, 4.185, 19.178], [0.21, 3.694, 24.704], [7.09, 2.675, 20.785], [5.456, 7.799, 24.28], [0.206, 10.387, 23.175], [7.009, 4.092, 19.193], [7.206, 3.694, 24.706], [2.868, 0.491, 15.239], [0.206, 8.947, 24.704], [8.954, 1.3, 22.694], [3.494, 4.934, 17.192], [10.33, 4.136, 15.204], [3.697, 5.374, 20.997], [0.183, 2.704, 20.554], [8.892, 1.535, 20.587], [7.24, 9.302, 19.386], [8.956, 7.8, 24.281], [8.958, 6.551, 22.696], [3.708, 6.504, 24.652], [5.456, 2.548, 24.28], [5.454, 1.299, 22.694], [0.206, 1.254, 24.647], [2.201, 6.44, 17.145], [7.205, 8.945, 24.705], [0.142, 5.564, 21.012], [5.454, 6.547, 22.697], [7.794, 8.883, 17.066], [8.957, 2.548, 24.28], [1.956, 7.801, 24.284], [7.255, 6.331, 15.956], [7.227, 7.899, 20.888], [0.207, 5.139, 23.181], [5.458, 9.27, 22.888], [3.708, 5.137, 23.179], [7.208, 1.253, 24.651], [3.91, 9.365, 19.31], [7.207, 5.136, 23.179], [1.956, 6.551, 22.7], [1.957, 2.549, 24.276], [7.208, 10.387, 23.177], [3.707, 3.695, 24.704], [10.146, 6.394, 14.806], [0.196, 0.238, 20.952], [2.236, 0.156, 19.057], [7.272, 5.366, 20.96], [0.11, 3.925, 18.678], [5.478, 8.798, 10.003], [0.325, 0.108, 17.005], [0.984, 0.414, 14.909], [4.975, 7.387, 14.872], [2.305, 6.664, 15.096], [5.548, 0.162, 19.0], [8.506, 9.955, 12.486], [5.427, 10.04, 12.172], [3.69, 3.124, 14.988], [0.385, 7.826, 17.285], [0.352, 9.557, 18.777], [0.897, 8.756, 14.395], [8.953, 7.223, 16.845], [5.292, 5.012, 11.536], [3.684, 7.925, 20.722], [2.046, 2.912, 18.793], [7.956, 1.434, 16.827]]}, "structure_after_r2SCAN": {"cell_angstrom": [10.5, 10.5, 30.0], "elements": "Si O O O O Si Si O O O Si O Si O O Si Si O Si Si O O O O O O O Si O O Si O O O O O O O Si O Si Si O O Si O Si O O O O Si O O O O Si O O O Si O O Si O O Si O O Si Si Si O O O O Hf O O Hf Hf O O O O O Hf O O O O O Hf O O O Hf O O O O O O Hf O O Hf Hf Hf O O O O O Hf O O Hf Hf Hf O O Hf O O Hf O O O O Hf Hf O O Hf O Hf O Hf Hf O Hf Hf O O O O O Pa O O Pa Ba O O O O Ba O Pa O Pa Ba O O Ba", "tags": "1111101001001000110101010100110100111100100110101001001000011110010110111121112112111211121211222122111121221212211111122222212121221122221222221111111111111111111111", "positions_angstrom": [[9.001, 3.475, 12.108], [6.947, 3.745, 16.908], [9.332, 0.289, 14.727], [1.2, 2.56, 14.621], [7.614, 4.162, 12.245], [1.683, 9.349, 6.017], [9.195, 6.888, 9.698], [3.358, 4.165, 8.613], [4.925, 0.256, 5.775], [8.691, 8.272, 10.402], [9.61, 0.079, 6.202], [5.833, 0.377, 8.242], [3.261, 2.145, 11.653], [0.012, 7.313, 8.894], [5.95, 8.423, 5.446], [5.747, 9.278, 8.512], [8.401, 1.71, 10.032], [2.93, 3.532, 12.318], [7.364, 8.308, 6.29], [6.072, 0.946, 12.168], [2.105, 6.207, 7.861], [10.412, 4.289, 12.594], [8.967, 1.576, 6.024], [9.283, 2.048, 12.934], [4.511, 8.769, 7.566], [3.135, 9.012, 11.364], [7.072, 8.589, 7.873], [4.584, 9.181, 5.972], [9.254, 0.342, 10.165], [2.249, 0.863, 12.093], [1.116, 0.447, 8.322], [6.943, 1.072, 13.586], [8.209, 4.13, 6.714], [3.106, 8.949, 5.294], [5.768, 4.685, 14.592], [1.235, 6.544, 12.547], [7.012, 1.416, 10.903], [9.042, 7.91, 18.93], [8.014, 2.541, 6.946], [8.266, 6.064, 8.614], [8.533, 0.709, 13.398], [0.682, 6.831, 7.489], [0.907, 7.991, 6.411], [0.416, 9.386, 11.687], [1.083, 7.105, 14.075], [1.533, 2.036, 8.307], [9.38, 9.548, 11.121], [8.243, 2.182, 8.518], [1.435, 5.07, 10.256], [2.145, 10.183, 7.329], [6.48, 2.259, 6.538], [1.872, 9.99, 11.231], [10.131, 0.107, 7.759], [10.202, 5.732, 6.833], [4.792, 1.921, 12.304], [7.892, 6.78, 6.12], [8.597, 5.654, 7.064], [3.987, 2.076, 7.347], [8.492, 9.428, 5.882], [9.62, 5.973, 10.947], [0.547, 5.455, 11.547], [3.774, 6.297, 9.975], [9.277, 2.94, 10.599], [5.31, 1.259, 6.979], [0.48, 10.253, 5.323], [3.496, 2.021, 10.04], [3.064, 2.584, 8.546], [1.532, 10.367, 9.731], [5.066, 7.435, 12.377], [2.675, 5.5, 9.18], [4.746, 8.689, 11.445], [7.072, 4.567, 15.508], [0.501, 5.134, 16.7], [3.029, 7.948, 17.787], [2.032, 9.049, 22.691], [8.476, 3.984, 14.898], [5.474, 1.339, 20.353], [5.652, 7.956, 18.816], [9.03, 9.049, 22.689], [2.071, 1.382, 20.347], [2.063, 6.5, 20.501], [3.782, 8.723, 24.503], [1.958, 5.375, 18.865], [10.201, 2.828, 16.698], [8.785, 2.709, 18.813], [2.027, 1.077, 22.489], [8.987, 6.442, 20.372], [0.731, 7.886, 20.163], [3.877, -0.086, 20.839], [5.531, 3.798, 22.689], [5.518, 5.259, 18.923], [9.032, 3.801, 22.693], [5.54, 6.603, 20.378], [5.401, 2.708, 18.752], [3.78, 1.03, 24.444], [0.28, 6.282, 24.454], [3.782, 10.162, 22.973], [8.876, 0.045, 18.852], [7.281, 6.281, 24.449], [2.032, 3.801, 22.688], [7.275, -0.088, 20.836], [8.864, 5.362, 18.564], [3.74, 2.486, 20.592], [3.806, 3.994, 18.985], [0.284, 3.471, 24.502], [7.161, 2.478, 20.592], [5.531, 7.577, 24.079], [0.28, 10.164, 22.974], [7.082, 3.906, 19.001], [7.28, 3.471, 24.504], [2.963, 0.473, 15.263], [0.28, 8.725, 24.502], [9.029, 1.077, 22.492], [3.548, 4.765, 17.02], [10.429, 4.043, 15.019], [3.772, 5.164, 20.8], [0.266, 2.46, 20.348], [8.947, 1.36, 20.406], [7.306, 9.103, 19.17], [9.03, 7.577, 24.08], [9.032, 6.328, 22.495], [3.782, 6.281, 24.451], [5.53, 2.326, 24.079], [5.528, 1.076, 22.493], [0.28, 1.031, 24.446], [2.254, 6.285, 16.973], [7.279, 8.722, 24.504], [0.204, 5.292, 20.808], [5.529, 6.324, 22.496], [7.869, 8.712, 16.928], [9.031, 2.326, 24.078], [2.03, 7.578, 24.083], [7.345, 6.168, 15.91], [7.305, 7.692, 20.678], [0.281, 4.916, 22.98], [5.532, 9.048, 22.687], [3.782, 4.915, 22.978], [7.282, 1.03, 24.45], [3.991, 9.176, 19.094], [7.282, 4.913, 22.977], [2.03, 6.328, 22.498], [2.031, 2.326, 24.075], [7.282, 10.164, 22.976], [3.781, 3.472, 24.503], [10.218, 6.396, 14.697], [0.262, -0.001, 20.752], [2.286, -0.07, 18.911], [7.364, 5.165, 20.763], [0.198, 3.751, 18.508], [5.492, 8.794, 10.003], [0.396, -0.03, 16.917], [1.101, 0.359, 14.877], [5.136, 7.302, 14.82], [2.369, 6.507, 14.951], [5.627, -0.031, 18.786], [8.509, 9.904, 12.44], [5.464, 9.968, 12.199], [3.794, 3.059, 14.861], [0.467, 7.7, 17.176], [0.371, 9.398, 18.68], [1.104, 8.709, 14.274], [9.064, 7.031, 16.72], [5.298, 4.964, 11.448], [3.736, 7.719, 20.496], [2.127, 2.723, 18.633], [8.024, 1.248, 16.68]]}, "run_times": ["melt and quench of 2 cells with the learned potential PET-MAD, 64 runs (166 atoms): 2,533 to 7,048 s each on 4 vCPUs (AMD EPYC, Intel Xeon).", "r²SCAN relaxation, 128 runs (166 atoms): 292 to 1,799 s each on 16 vCPUs (AMD EPYC, Intel Xeon).", "HSE06 single point, 4 runs (166 atoms): 450 to 884 s each on 16 vCPUs (AMD EPYC, Intel Xeon)."]}